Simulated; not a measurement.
{"formula": "Ca5Si2O8(CO3)", "space_group": "P2_1/c", "property": "point defect", "of": {"defect": "Al on Si's site", "site": ["Si", "4e", 0.4434, 0.223, 0.3666]}, "method": {"name": "r²SCAN supercell at one k-point, searched from several starting structures in PBEsol, relaxed in VASP, given its energies by single points in our DFT code, corrected for its size, and set against HSE06's band edges", "program": "VASP 6.6.1 for the supercells' structures, with our DFT code for their energies, our DFT code for the band edges and the permittivity, and pydefect 0.10.1 for the correction", "known_error": "Twenty-four acceptors' levels were 0.26 eV from measured ones on average, and mostly too deep, and localised holes were up to 0.8 eV too deep; formation energies were 0.5 eV off for Schottky and Frenkel pairs, nearly all in halides, and a like calculation of neutral oxygen vacancies was 0.8 eV off. All those tests but the oxygen vacancies' had VASP's energies for the supercells, and not our DFT code's. The cells weren't relaxed again in our DFT code, which would usually change the energies only slightly. A capture's relaxation and emission peak are more sensitive to that."}, "notes": ["The remaining notes are on the crystal's structure and ground state.", "The gap in r²SCAN is typically 20 to 30% too narrow, by our tests."], "caution": "Some of these results are doubtful; see the notes after them.", "structure": {"cell": {"a": 14.145, "b": 6.687, "c": 10.456, "beta": 101.35}, "sites": [["Ca", "4e", 0.0445, 0.0608, 0.2602], ["Ca", "4e", 0.111, 0.7418, 0.0323], ["Ca", "4e", 0.3262, 0.0082, 0.1333], ["Ca", "4e", 0.3308, 0.0086, 0.5458], ["Ca", "4e", 0.4264, 0.6599, 0.3595], ["Si", "4e", 0.1044, 0.2497, 0.0266], ["Si", "4e", 0.4434, 0.223, 0.3666], ["C", "4e", 0.2196, 0.6994, 0.3114], ["O", "4e", 0.0305, 0.1617, 0.8991], ["O", "4e", 0.0337, 0.1523, 0.6162], ["O", "4e", 0.1288, 0.7181, 0.2924], ["O", "4e", 0.1653, 0.0686, 0.1095], ["O", "4e", 0.17, 0.0766, 0.4769], ["O", "4e", 0.2638, 0.6974, 0.2141], ["O", "4e", 0.2703, 0.688, 0.4289], ["O", "4e", 0.3887, 0.1667, 0.7349], ["O", "4e", 0.4031, 0.505, 0.8607], ["O", "4e", 0.418, 0.1641, 0.9948], ["O", "4e", 0.4406, 0.7415, 0.1265]], "relaxed_in": "r²SCAN", "starting_structure": "a measured one from the Crystallography Open Database"}, "values": {"host_band_gap_eV": 6.39, "stable_charges": [0, -1], "further_charges_may_be_stable": true, "transition_levels": [{"charges": "0/-1", "above_valence_band_eV": 1.65, "below_conduction_band_eV": 4.74, "kind": "hole localised at the defect"}], "formation_energy_with_fermi_level_at_valence_band_top_eV": {"+1": null, "0": 1.06, "-1": 2.71}, "formation_energy_with_fermi_level_in_mid_gap_eV": -0.49, "growth_for_these_energies": {"favours_the_defect": "most", "chemical_potentials_from_elements_at_0_K_eV": {"Al": -6.8, "Si": -8.25}, "in_equilibrium_with": ["O₂ gas at 1000 K and 1 bar", "solid CaCO₃ from the Materials Project", "solid CaO from the Materials Project", "solid Ca₂Al₂O₅ from the Materials Project"]}, "unpaired_electrons": {"0": 1, "-1": 0}, "capture_of_a_carrier": {"charge_before": 0, "captures": "electron", "zero_phonon_line_eV": 4.74, "relaxation_energy_eV": 1.3, "mean_phonon_energy_meV": 64, "huang_rhys_factor": 20.4, "classical_barrier_to_nonradiative_capture_eV": 2.27, "emission_peak_if_radiative_eV": 3.44, "emission_width_at_300_K_eV": 0.74}}, "ground_state": {"method": "r²SCAN", "program": "our DFT code", "energy_above_hull_meV_per_atom": 0, "magnetic_order": "none"}, "notes_on_the_results": {"notes": ["Charges from +1 to −1 were calculated, in a supercell of 152 atoms whose images lie 12.4 Å apart. There, at one mean-value k-point, away from Γ, VASP relaxed ten defect structures with PBEsol, and then, with r²SCAN, the best at each charge that the defect held. A relaxation stops, often at its first step in the second functional, once it is predicted to gain under 4 meV more in the first or 8 meV in the second, and that gain is counted. One that runs out of steps may have up to 50 meV left. The size correction (after Kumagai and Oba) uses a static permittivity of 8.6 to 11.8 by axis. Of two sites it is on the one that is lowest at a charge of −1, by 0.40 eV in PBEsol. Its other charges were started only there, and on another site its levels may differ.", "Aligned by the mean electrostatic potential, HSE06's valence-band top lies 0.78 eV below r²SCAN's, and its conduction-band bottom 0.29 eV above r²SCAN's, whose gap is 5.32 eV with the supercell's settings. Unless it is said below, a deep level stays put while those edges move, so its depth changes by that edge's shift.", "The formation energies and levels are from single points in our DFT code with r²SCAN, at the same k-point, on the structures that VASP relaxed: the perfect cell's and the defect's at charges of +1, 0 and −1, and also as the trapped hole distorts it. The elements' energies are our DFT code's too, as the chemical potentials are. The structures, the spins, the orbitals that decide which states count and the relaxation that follows a capture are VASP's. So are r²SCAN's own gap and band edges above, and the energy by which the perfect crystal traps a carrier, which therefore compares only roughly with the energies here.", "At the level (0/−1) the hole is localised on a single O (one with 1 Al and 3 Ca neighbours). Its energy is taken from the orbital that it empties, in the distorted cell with that orbital filled, since r²SCAN would spread it out, and moves with the valence-band top from r²SCAN to HSE06. It isn't known whether the defect can turn positive, since no starting structure put a second hole into the first one's distortion.", "At a charge of −1, it has 4 O at 1.74 Å, where Si had 4 O at 1.63 Å. At a charge of 0 the defect has the localised hole. 80% of its orbital is on one O, with 6% on another O nearby. The first O's bond to Al, of 1.73 Å, lengthens by 0.07 Å, and its 3 bonds to Ca, of 2.18 to 2.49 Å, lengthen by between 0.06 and 0.15 Å.", "At a charge of 0 the defect can capture an electron from the conduction-band bottom, which frees 4.74 eV. The atoms then move, by 2.8 amu^½ Å in mass-weighted distance, and give 1.30 eV to phonons, so the emission peaks at 3.44 eV. Of that relaxation, 0.39 eV is the correction for the cell's size, mostly for the ions' polarisation beyond it. The motion and its forces are only those within the cell. By the forces that set off that motion, the phonons' mean energy is 64 meV, and so the Huang–Rhys factor is 20. That makes the band 0.68 eV wide at half its height in the cold, and 0.74 eV at 300 K. The two states' parabolas cross 2.3 eV up, which is the classical barrier to capture without light. Any error in HSE06's gap passes into these energies. Stiff modes rule the phonons' mean energy, so the Huang–Rhys factor is a lower bound. The electron is taken from its band's edge, though by this method it first traps itself in this crystal, by 1.96 eV, which would lower the zero-phonon line by as much. In our tests in GaN, this method's emission peaks were 0.15 to 0.9 eV too low.", "By this method a hole also traps itself in the perfect crystal, by 0.97 eV, so no more than the rest of its depth binds it to the defect.", "O₂ is taken as no richer than at 1000 K and 1 bar, and all else is at 0 K. With the Fermi level less than 3.69 eV below the conduction-band bottom its energy is below zero, so it would form until it had pushed the Fermi level back.", "Only the nearest neighbours are listed, so longer bonds may be left out. HSE06 often makes so wide a gap too narrow, by a few tenths of an eV or, in the widest, by over 2 eV, so levels may lie further from one edge or both than is given, and one just inside the true gap may be missed. The edges' error also passes into the formation energies of charged states, and of those with a shallow or localised carrier.", "With two or more holes, this defect may have a lower structure than the search found, since two O atoms can then bond, and not every pair was tried. So the values that this is likeliest to change aren't given, and the others are for the structures that were found."]}, "run_times": {"this_property": ["Our DFT code, r²SCAN single point (76 atoms, 12 k-points): 11 s on 16 vCPUs (AMD EPYC).", "Our DFT code, HSE06 single point with band energies (76 atoms, 9 k-points, bands at 1 k-point): 6.3 min on 32 vCPUs (AMD EPYC).", "Our DFT code, r²SCAN single point with band energies (76 atoms, 30 k-points, bands at 4 k-points): 28 s on 16 vCPUs (AMD EPYC).", "Our DFT code, r²SCAN DFPT Γ-point phonons, permittivity and Born charges with their ground state (76 atoms, 12 k-points, further k-points of its own for the field's response): 6.1 min on 16 vCPUs (AMD EPYC).", "pydefect, finite-size charge corrections, 16 runs: 2 to 5 s each on 4 vCPUs, summing to 42 s.", "Our DFT code, r²SCAN single point, 5 runs (152 atoms, 1 k-point): from 77 s to 3.8 min (charged cell) on 4 vCPUs (Intel Xeon), summing to 13 min.", "Our DFT code, r²SCAN single point with band energies (76 atoms, 30 k-points, bands at 12 k-points): 4.2 min on 4 vCPUs (Intel Xeon).", "Its runs, timed or not, include those on the perfect crystal, and any on an element, but not those behind its hull of competing phases."]}}